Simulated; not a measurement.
{"formula": "La2NiP", "space_group": "Cmcm", "property": "electric field gradients and quadrupole couplings", "method": {"name": "r²SCAN+rVV10", "program": "our DFT code", "known_error": "In our tests on 74 crystals, 83 quadrupole couplings of various elements lay typically 10% from the measured ones, and within 25% four times in five, though small ones can be far off."}, "notes": ["The gradients are for atoms at rest. Vzz is the tensor's principal value of largest size. A coupling is the size of eQVzz/h, for the isotope's tabulated quadrupole moment Q (Stone, IAEA, INDC(NDS)-0833, 2021). A site's number counts its element's sites in the structure's order.", "The gradient at Ni is less sure than the known error says. In our repeats of gradients over 0.3 × 10²¹ V/m² that passed our other checks, our DFT code's and VASP's sizes differed by over a quarter at 17 of 48 sites of Ni and 12 of 44 of Ir, against 4% of all others."], "caution": "Some of these results are doubtful; see the notes after them.", "structure": {"cell": {"a": 4.138, "b": 23.875, "c": 4.217}, "sites": [["La", "4c", 0, 0.0645, 0.25], ["La", "4c", 0, 0.3111, 0.25], ["Ni", "4c", 0, 0.4761, 0.25], ["P", "4c", 0, 0.1868, 0.25]], "relaxed_in": "r²SCAN+rVV10", "starting_structure": "a calculated one from the Alexandria database"}, "values": {"sites": {"La1": {"Vzz_1e21_V_per_m2": -9.47, "asymmetry": 0.73, "Vzz_axis": "along b (towards a neighbouring P)", "isotope": "139La", "quadrupole_coupling_size_MHz": 47.2, "highest_NQR_line_MHz": 9.55}, "La2": {"Vzz_1e21_V_per_m2": 14.7, "asymmetry": 0.04, "Vzz_axis": "along b (towards a neighbouring P)", "isotope": "139La", "quadrupole_coupling_size_MHz": 73.2, "highest_NQR_line_MHz": 15.7}, "Ni": {"Vzz_1e21_V_per_m2": 3.44, "asymmetry": 0.63, "isotope": "61Ni", "quadrupole_coupling_size_MHz": 13.5, "highest_NQR_line_MHz": 7.16}, "P": {"Vzz_1e21_V_per_m2": 0.66, "asymmetry": 0.25}}}, "ground_state": {"method": "r²SCAN+rVV10", "program": "our DFT code", "energy_above_hull_meV_per_atom": 45, "magnetic_order": "none"}, "notes_on_the_results": {"notes": ["At Ni and P, a coarser mesh of k-points may change the gradient by up to a quarter, or by 0.04 × 10²¹ V/m² where it is small."]}, "run_times": {"this_property": ["Our DFT code, r²SCAN+rVV10 single point with electric field gradients, 2 runs (8 atoms): 15 s (880 k-points) and 36 s (1,920 k-points) on 16 vCPUs (AMD EPYC)."]}}